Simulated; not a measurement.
{"formula": "Ca3Rh2P3", "space_group": "Cmcm", "property": "electric field gradients and quadrupole couplings", "method": {"name": "r²SCAN", "program": "dft", "known_error": "In our tests on 74 crystals, 83 quadrupole couplings of various elements lay typically 10% from the measured ones, and within 25% four times in five, though small ones can be far off."}, "notes": ["The gradients are for atoms at rest. Vzz is the tensor's principal value of largest size. A coupling is the size of eQVzz/h, for the isotope's tabulated quadrupole moment Q (Stone, IAEA, INDC(NDS)-0833, 2021). A site's number counts its element's sites in the structure's order."], "caution": "Some of these results are doubtful; see the notes after them.", "structure": {"cell": {"a": 4.092, "b": 10.847, "c": 13.821}, "sites": [["Ca", "4c", 0, 0.1594, 0.25], ["Ca", "8f", 0, 0.429, 0.113], ["Rh", "8f", 0, 0.2768, 0.5699], ["P", "4c", 0, 0.8453, 0.25], ["P", "8f", 0, 0.1231, 0.048]], "relaxed_in": "r²SCAN", "starting_structure": "a calculated one from the Alexandria database"}, "values": {"sites": {"Ca1": {"Vzz_1e21_V_per_m2": -2.34, "asymmetry": 0.41, "Vzz_axis": "along c (towards a neighbouring P)", "isotope": "43Ca", "quadrupole_coupling_size_MHz": 2.3, "highest_NQR_line_MHz": 0.485}, "Ca2": {"Vzz_1e21_V_per_m2": -0.91, "asymmetry": 0.77, "Vzz_axis": "along a", "isotope": "43Ca", "quadrupole_coupling_size_MHz": 0.894, "highest_NQR_line_MHz": 0.179}, "Rh": {"Vzz_1e21_V_per_m2": 8.28, "asymmetry": 0.06}, "P1": {"Vzz_1e21_V_per_m2": -6.5, "asymmetry": 0.49}, "P2": {"Vzz_1e21_V_per_m2": 3.97, "asymmetry": 0.06}}}, "ground_state": {"method": "r²SCAN", "program": "dft", "energy_above_hull_meV_per_atom": 95, "magnetic_order": "none"}, "notes_on_the_results": {"notes": ["At Rh, P1 and P2, a coarser mesh of k-points may change the gradient by up to a quarter, or by 0.04 × 10²¹ V/m² where it is small."]}, "run_times": {"this_property": ["r²SCAN single point with electric field gradients, 2 runs (16 atoms): 10 s (288 k-points) and 30 s (648 k-points) on 16 vCPUs (Intel Xeon)."]}}